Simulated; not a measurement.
{"formula": "Zr4AlC2", "space_group": "Cmcm", "property": "electron–phonon coupling and superconductivity", "method": {"name": "Harmonic phonons and their coupling to the electrons by linear response in r²SCAN, without spin–orbit coupling, and then the isotropic Eliashberg equations, with an assumed μ* of 0.13, the conventional value (arXiv:cond-mat/9604124), which we take at the phonons' root mean square energy", "program": "dft", "known_error": "In our tests on 39 superconductors it gave 0.3 to 5.5 times the measured transition temperature, and typically 1.3 times, on 20 its λ was typically 1.5 times the value inferred from experiment, and a few metals that hardly superconduct, or don't, got transitions of up to 12 K."}, "notes": ["The mesh of phonons stands for a supercell 12 Å wide. The electrons' smearing of 0.4 eV, with which the phonons were calculated, can hide a weak charge-density wave. For the sums over the Fermi surface, the phonons and their coupling were interpolated onto a much denser mesh.", "A transition temperature of zero means that none was found down to 0.1 K.", "Our own script gets the gap at 0 K, which is Δ and not 2Δ, from the isotropic transition by Mitrović's fit, the coherence length from that gap, and the penetration depth from λ and the plasma energy, as means over directions for a crystal without defects."], "caution": "Some of these results are doubtful; see the notes after them.", "values": {"electron_phonon_coupling_lambda": 0.36, "lambda_by_the_element_that_moves": {"Zr": 0.23, "Al": 0.04, "C": 0.08}, "three_lowest_branches_share_of_lambda_percent": 19, "most_strongly_coupled_share_of_the_zone_that_gives_half_of_lambda_percent": 42, "superconducting_temperature_K": 0.16, "superconducting_temperature_at_other_mu_star_K": {"0.10": 0.51, "0.16": 0}, "superconducting_temperature_anisotropic_K": 0.17, "superconducting_temperature_by_mcmillans_formula_K": 0.19, "superconducting_temperature_by_allen_and_dynes_formula_K": 0.19, "superconducting_gap_meV": 0.025, "london_penetration_depth_nm": 68, "coherence_length_nm": 2500, "sommerfeld_coefficient_with_phonon_enhancement_mJ_per_K2_per_mol_of_formula_units": 9.7, "states_of_both_spins_at_fermi_level_per_eV_per_atom": 0.44, "plasma_energy_eV": 3.4, "root_mean_square_fermi_speed_1e6_m_per_s": 0.41, "coupling_weighted_logarithmic_mean_phonon_energy_meV": 26, "coupling_weighted_root_mean_square_phonon_energy_meV": 35, "lambda_times_mean_square_phonon_energy_meV2": 440, "phonon_energy_below_which_half_of_lambda_lies_meV": 23, "highest_phonon_energy_meV": 69}, "structure": {"cell": {"a": 3.425, "b": 11.425, "c": 11.982}, "sites": [["Zr", "4a", 0, 0, 0], ["Zr", "4c", 0, 0.4199, 0.25], ["Zr", "8f", 0, 0.261, 0.6051], ["Al", "4c", 0, 0.1098, 0.25], ["C", "8f", 0, 0.3637, 0.0598]], "relaxed_in": "r²SCAN", "starting_structure": "a calculated one from the Alexandria database"}, "ground_state": {"method": "r²SCAN", "program": "dft", "energy_above_hull_meV_per_atom": 62, "magnetic_order": "none"}, "notes_on_the_results": {"notes": ["The anisotropic transition temperature is from equations that let the gap vary over the Fermi surface, and follow the density of states away from the Fermi level. At a quarter of that temperature, the middle 90% of the states at the Fermi level have gaps of 0.019 to 0.030 meV, a spread of 44% of their mean. With a transition under 1 K, that spread is unsure, and isn't among the values.", "With an eighth of the points on the mesh for the Fermi surface, λ comes out within 1%, and the transition within 0.1 K. The full mesh's density of states is within 3% of the converged one. The phonons' own mesh wasn't refined. At q = (0, 0, 0.5), q = (0, 1, 0.5) and q = (0.5, 0.5, 0.5) in the reciprocal axes of the cell that is given, where a distortion would double the primitive cell, the phonons are merely interpolated, so an instability there could be missed."]}, "run_times": {"this_property": ["r²SCAN single point (14 atoms, 48 k-points): 13 s on 4 vCPUs (Intel Xeon).", "r²SCAN single point (14 atoms, 450 k-points): 17 s on 16 vCPUs (Intel Xeon).", "r²SCAN relaxation (14 atoms, 192 k-points, 4 steps): 7 s on 16 vCPUs (AMD EPYC).", "r²SCAN DFPT electron–phonon coupling with its ground state, Boltzmann resistivity and Eliashberg equations (14 atoms, 324 k-points, 12-point q-mesh, 6,144-point fine k- and q-mesh): 65 min on 60 vCPUs (Intel Xeon).", "Together these used 65 vCPU-hours."]}}